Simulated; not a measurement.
{"formula": "Ta2CuAu", "space_group": "P4mm", "property": "relaxed structure and formation energy", "method": {"name": "r²SCAN", "program": "our DFT code", "known_error": "On alloys and other crystals with few anions or none in our tests, it missed measured formation enthalpies by 0.05 eV per atom and volumes by 1.5% on average. Its competing phases and elements may have used any of our builds. Put on one zero, their energies agreed within 0.13 meV per atom in nine of ten, but about one magnetic run in fifty ended in another state."}, "notes": ["A learned potential took the relaxation's first steps, and DFT finished it. No distortion of lower symmetry was looked for, except any that an order of spins or orbitals brings, so the crystal may be unstable against one.", "The values with spin–orbit coupling rest on a further run, with no atom moved. All the others leave it out. In our tests on six compounds, our DFT code and VASP differed by 0.01 eV per atom on average in the coupling's effect on the formation energy.", "The hull is built from a list of measured and predicted phases of these elements, in the same method. Most of those were relaxed by a learned potential and then loosely by DFT, which in a few left the potential's cell as it was.", "In our tests the cohesive energies of 22 transition metals missed by 0.4 eV per atom on average, and a compound carries its elements' errors in proportion.", "The states at the Fermi level are averaged over about 0.1 eV.", "A label such as Ta1 counts that element's sites, in the structure's order.", "The formation energy is relative to bcc Ta, fcc Cu and fcc Au.", "Our list of phases has no other structure of this formula, so none was compared."], "structure": {"cell": {"a": 2.84, "c": 8.042}, "sites": [["Ta", "1a", 0, 0, 0], ["Ta", "1b", 0.5, 0.5, 0.2797], ["Cu", "1a", 0, 0, 0.5107], ["Au", "1b", 0.5, 0.5, 0.7381]], "relaxed_in": "r²SCAN", "before_relaxation": {"source": "a calculated one from the Alexandria database", "space_group": "Cmm2", "cell": {"a": 3.813, "b": 4.219, "c": 8.277}, "sites": [["Ta", "2a", 0, 0, 0], ["Ta", "2b", 0, 0.5, 0.2725], ["Cu", "2a", 0, 0, 0.5044], ["Au", "2b", 0, 0.5, 0.7376]]}}, "values": {"formation_energy_eV_per_atom": -0.028, "energy_above_hull_meV_per_atom": 82, "cohesive_energy_eV_per_atom": 5.83, "band_gap_eV": 0.0, "states_at_fermi_level_per_eV_per_atom": 0.66, "unenhanced_sommerfeld_coefficient_mJ_per_K2_per_mol_of_atoms": 1.57, "density_g_per_cm3": 15.94, "volume_Å3_per_atom": 16.21, "magnetic_order": "none", "formation_energy_with_spin_orbit_eV_per_atom": -0.041, "band_gap_with_spin_orbit_eV": 0.0, "states_at_fermi_level_with_spin_orbit_per_eV_per_atom": 0.69, "dimensions_of_bonding": 3, "is_polar": true, "nearest_neighbours_Å": {"Cu–Au": 2.72, "Ta–Cu": 2.74, "Ta–Ta": 2.84}, "neighbours": {"Ta1": "8 Ta (4 at 2.84 and 4 at 3.02 Å) and 4 Au at 2.91 Å [cuboctahedron]", "Ta2": "4 Cu at 2.74 Å and 8 Ta (4 at 2.84 and 4 at 3.02 Å) [cuboctahedron]", "Cu": "4 Au at 2.72 Å, 4 Ta at 2.74 Å and 4 Cu at 2.84 Å [cuboctahedron]", "Au": "4 Cu at 2.72 Å, 4 Au at 2.84 Å and 4 Ta at 2.91 Å [cuboctahedron]"}, "lowest_mixture_of_other_formulas": [{"formula": "Ta3Au2", "space_group": "I4/mmm", "share_of_atoms": 0.577, "formation_energy_eV_per_atom": -0.172, "structure_is_by_analogy": true}, {"formula": "Cu", "share_of_atoms": 0.25}, {"formula": "Ta8Au", "space_group": "I4/mmm", "share_of_atoms": 0.173, "formation_energy_eV_per_atom": -0.062, "structure_is_from": "Alexandria"}], "energy_above_that_mixture_meV_per_atom": 82}, "notes_on_the_results": {"notes": ["The crystal's relaxation began in space group Cmm2 with 4 atoms in the primitive cell, and ended within 0.03 Å of the higher symmetry of space group P4mm.", "No lower state came from starting with parallel or opposed spins."]}, "run_times": {"relaxation_and_ground_state": ["The learned potential PET-MAD, first guess at the structure, which DFT may not use (4 atoms): 11 s on 4 vCPUs (Intel Xeon).", "Our DFT code, r²SCAN single point, 10 runs: from 10 s (4 atoms, 128 k-points, spin-polarised) to 59 s (8 atoms, 288 k-points, spin-polarised, light settings) on 4 vCPUs (Intel Xeon), summing to 4.3 min.", "Our DFT code, r²SCAN single point (8 atoms, 216 k-points, spin-polarised, light settings): 11 s on 16 vCPUs (AMD EPYC).", "Our DFT code, r²SCAN relaxation, 2 runs (4 atoms): 36 s (588 k-points, 8 steps) and 50 s (576 k-points, 10 steps) on 4 vCPUs (Intel Xeon).", "Our DFT code, r²SCAN relaxation (4 atoms, 3,240 k-points, 4 steps): 35 s on 16 vCPUs (Intel Xeon).", "Our DFT code, r²SCAN single point with band energies (4 atoms, 726 k-points, bands at 508 k-points): 35 s on 4 vCPUs (Intel Xeon).", "Our DFT code, r²SCAN single point with density of states (4 atoms, 2,000 k-points): 50 s on 4 vCPUs (Intel Xeon).", "Our DFT code, r²SCAN+SOC single point with density of states (4 atoms, 2,000 k-points): 21 s on 16 vCPUs (AMD EPYC).", "Together these used 47 vCPU-minutes."]}}